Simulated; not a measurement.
{"reaction": "InH3(py) → InH3 + pyridine", "what": "Loss of py from trihydrido(pyridine)indium as a neutral molecule, in the gas", "ligands": {"py": "pyridine"}, "about": "Each species is calculated as one uncharged molecule in vacuum, in its lowest form found, whatever its form in a real solid, liquid or vapour. Molecules are chosen to fill series, and some have never been made.", "series": ["Loss of py from MH3(py) as a neutral molecule, in the gas", "Loss of L from InH3L as a neutral molecule, in the gas", "Loss of py from In(py)Z3 as a neutral molecule, in the gas"], "method": {"program": "The DFT code, in Gaussian basis sets, with all electrons and scalar relativity (X2C).", "structures": "Shapes, conformers and spins were searched with the learned potential OrbMol-v2. The lowest few of each spin were then relaxed in PBE0-D3(BJ), which also gave the harmonic vibrations. That used x2c-TZVPPall on C and H, and the energies' basis on other atoms.", "energies": "Single points on those structures, each with a search for lower electronic states, in x2c-TZVPPall (quadruple zeta from K on) with added diffuse functions, and with no counterpoise correction. Open shells are unrestricted, and so is a singlet where that lowers it. Each species has the spin that is lowest in ωB97M-V, which is the main method. ωB97M(2) is a double hybrid.", "CCSD(T)": "On restricted Hartree–Fock orbitals, in x2c-TZVPPall, plus MP2's change on going to x2c-QZVPPall with added diffuse functions. Hf to Hg instead have cc-pwCVTZ-PP and cc-pwCVQZ-PP, with core potentials. The valence is correlated, with any shells just under it, and the rest is frozen. It isn't extrapolated to a complete basis.", "thermal_terms": "An ideal gas at 1 bar, of rigid rotors with PBE0-D3(BJ)'s unscaled harmonic vibrations. The entropy of modes under about 100 cm⁻¹ is damped by Grimme's formula. Only one conformer counts, so entropies and free energies of floppy molecules are rough. All the methods share these terms, and the spin–orbit shift.", "charges_and_bond_orders": "Intrinsic charges and spin populations come from the DFT code's own form of intrinsic atomic orbitals, and bond orders are Wiberg–Mayer indices in similar orbitals.", "spin_orbit_coupling": "Its shift is that of self-consistent two-component PBE0, in a triple-zeta basis with spin–orbit core potentials on heavy atoms. A light degenerate radical has its first-order lowering instead, and a free F, Cl or Br atom has its hydride's shift plus that lowering (an atom's from the DFT code's built-in PBE atom)."}, "check_against_measurements": "On 25 measured binding enthalpies of neutral ligands (mostly CO on transition metals, and amines and ethers on group 13), ωB97M-V is off by a mean of 13 kJ/mol (12%), and misses the marks that were set beforehand. Its changes between like molecules are 52% off, and 23 of the 27 clear ones have the right sign. The other methods' mean errors are PBE0-D3(BJ) 14% (a miss), r²SCAN-D4 17% (a miss), ωB97M(2) 27% (a miss), CCSD(T) 9.9% on 18. CCSD(T)'s leaves out 2 cases with a free Cu atom or opposed spins, withheld by a rule made after this check showed that such values can be far off.", "check_of_the_search": "Of 139 random reactions that were searched again, with 2.5 times the effort and other random starts, 0 of 263 species and 2 of 32 saddles came out over 4 kJ/mol lower. The largest fall in a barrier was 41 kJ/mol (13%). The reaction enthalpies moved by a mean of 0.1 kJ/mol (0.04%). That leaves out 1 whose repeat hadn't ended.", "products_less_reactants": {"enthalpy_at_298_K_kJ_per_mol": {"ωB97M-V": 80.2, "PBE0-D3(BJ)": 80.0, "r²SCAN-D4": 83.9, "ωB97M(2)": 84.3, "CCSD(T)": 82.8}, "agreement": "The 5 values agree on its sign. They span 4 kJ/mol, or 5% of ωB97M-V's.", "its_parts_kJ_per_mol": {"ωB97M-V electronic energy": 87.6, "spin–orbit shift": -0.2, "PBE0-D3(BJ) zero-point energy": -7.5, "heating to 298 K": 0.4}, "PBE0-D3(BJ)_entropy_at_298_K_J_per_mol_K": 131, "ωB97M-V_Gibbs_energy_at_1_bar_kJ_per_mol": {"298 K": 41, "500 K": 13, "700 K": -14}, "D3(BJ)_dispersion's_part_of_PBE0's_value_kJ_per_mol": 9.3}, "the_broken_bond_in_PBE0-D3(BJ)": {"ligand": "py", "distances_Å": {"In–N": 2.36}, "bond_order": 0.37, "relaxed_force_constant_N_per_m": 71, "ligand's_intrinsic_charge_e": 0.22, "ligand's_Bader_charge_e": 0.09, "electronic_energy_to_part_the_unrelaxed_fragments_kJ_per_mol": 97, "their_relaxation_afterwards_kJ_per_mol": {"the rest": -8, "the ligand": -1}}, "ceilings_on_the_rate": {"method": "A rough ceiling, as no path was searched: the equilibrium constant, times the rate at which the two products would rejoin if every collision of hard spheres 5 Å across did so, and at most kT/h. A barrier to rejoining, a change of spin or the need to line up makes the real rate lower, perhaps by powers of ten. It's the forward rate alone, in the high-pressure limit, so a small molecule at a reactor's pressure can be far slower, and a surface far faster. The rates aren't checked against measurements, and an error of 10 kJ/mol changes one 8-fold at 300 °C. The methods share their entropies, whose error can be tenfold too, and isn't in the spread.", "200 °C": {"log10_of_the_rate_per_s": {"ωB97M-V": 7.9, "PBE0-D3(BJ)": 7.9, "r²SCAN-D4": 7.5, "ωB97M(2)": 7.4, "CCSD(T)": 7.6}, "spread_across_methods_in_powers_of_ten": 0.5, "in_ωB97M-V": {"set_by": "the products' parting", "ΔH_kJ_per_mol": 78, "log10_of_the_prefactor_of_exp(−ΔH/RT)_per_s": 16.5}}, "300 °C": {"log10_of_the_rate_per_s": {"ωB97M-V": 9.4, "PBE0-D3(BJ)": 9.5, "r²SCAN-D4": 9.1, "ωB97M(2)": 9.1, "CCSD(T)": 9.2}, "spread_across_methods_in_powers_of_ten": 0.4, "in_ωB97M-V": {"set_by": "the products' parting", "ΔH_kJ_per_mol": 77, "log10_of_the_prefactor_of_exp(−ΔH/RT)_per_s": 16.4}}, "400 °C": {"log10_of_the_rate_per_s": {"ωB97M-V": 10.5, "PBE0-D3(BJ)": 10.5, "r²SCAN-D4": 10.2, "ωB97M(2)": 10.2, "CCSD(T)": 10.3}, "spread_across_methods_in_powers_of_ten": 0.3, "in_ωB97M-V": {"set_by": "the products' parting", "ΔH_kJ_per_mol": 75, "log10_of_the_prefactor_of_exp(−ΔH/RT)_per_s": 16.3}}}, "species": [{"species": "InH3(py)", "name": "trihydrido(pyridine)indium", "formula": "C5H8InN", "spin": "singlet", "starts_relaxed": {"by the learned potential": 32, "by DFT, until clearly higher": 1}, "in_PBE0-D3(BJ)": {"bonds_to_the_centre": [{"ligand": "H", "count": 3, "distances_Å": {"In–H": 1.737}, "bond_order": 0.93, "relaxed_force_constant_N_per_m": 178, "ligand's_intrinsic_charge_e": -0.2}, {"ligand": "py", "count": 1, "distances_Å": {"In–N": 2.36}, "bond_order": 0.37, "relaxed_force_constant_N_per_m": 71, "ligand's_intrinsic_charge_e": 0.22}], "angles_degrees": {"H–In–H": [118, 119, 120], "H–In–N": [95, 97, 98]}, "centre's_charge_e": {"intrinsic": 0.4, "Bader": 1.14}, "dipole_moment_D": 6.32, "highest_filled_level_eV": -7.07, "orbital_gap_eV": 5.2, "zero_point_energy_kJ_per_mol": 285.3, "entropy_at_298_K_J_per_mol_K": 379, "strongest_harmonic_infrared_bands_[cm⁻¹,km/mol]": [[602, 288], [621, 344], [1746, 308], [1755, 357], [1773, 68]], "atoms_Å": "In 0.000 0.000 0.000; H -1.204 -0.754 -1.000; H 1.679 -0.298 -0.352; H -0.453 1.430 0.879; C -1.134 -1.518 2.642; C -1.225 -2.395 3.707; C -0.186 -3.285 3.925; C 0.905 -3.263 3.071; C 0.914 -2.352 2.030; N -0.087 -1.500 1.821; H -1.919 -0.801 2.433; H -2.095 -2.375 4.350; H -0.225 -3.985 4.750; H 1.739 -3.938 3.205; H 1.743 -2.289 1.334"}}, {"species": "InH3", "name": "indium trihydride", "formula": "H3In", "spin": "singlet", "starts_relaxed": {"by the learned potential": 16, "by DFT, until clearly higher": 3}, "in_PBE0-D3(BJ)": {"bonds_to_the_centre": [{"ligand": "H", "count": 3, "distances_Å": {"In–H": 1.725}, "bond_order": 0.94, "relaxed_force_constant_N_per_m": 189, "ligand's_intrinsic_charge_e": -0.18}], "angles_degrees": {"H–In–H": [120]}, "centre's_charge_e": {"intrinsic": 0.55, "Bader": 1.1}, "dipole_moment_D": 0.0, "highest_filled_level_eV": -8.17, "orbital_gap_eV": 6.27, "zero_point_energy_kJ_per_mol": 43.5, "entropy_at_298_K_J_per_mol_K": 229, "strongest_harmonic_infrared_bands_[cm⁻¹,km/mol]": [[603, 333], [622, 185], [1812, 604]], "atoms_Å": "In 0.000 0.000 0.000; H -1.164 -0.651 -1.095; H 1.631 -0.562 -0.040; H -0.467 1.212 1.135"}}, {"species": "pyridine", "name": "pyridine", "formula": "C5H5N", "smiles": "c1ccncc1", "spin": "singlet"}], "run_times": ["search over shapes, conformers and spins, with the learned potential OrbMol-v2, 3 runs (4 to 15 atoms): 12 to 58 s each on 4 vCPUs (AMD EPYC).", "PBE0-D3(BJ) relaxations and vibrations, in the DFT code (15 atoms): 113 s on 8 vCPUs (AMD EPYC).", "single points in four functionals, with PBE0's charges and bond orders, in the DFT code (15 atoms): 98 s on 8 vCPUs (AMD EPYC).", "PBE0-D3(BJ) relaxations and vibrations, in the DFT code, 2 runs (4 to 11 atoms): 23 to 63 s each on 4 vCPUs (AMD EPYC).", "single points in four functionals, with PBE0's charges and bond orders, in the DFT code, 2 runs (4 to 11 atoms): 23 to 44 s each on 4 vCPUs (AMD EPYC).", "PBE0 single points without and with spin–orbit coupling, in the DFT code, 3 runs (4 to 15 atoms): 5 to 19 s each on 4 vCPUs (AMD EPYC).", "CCSD(T) in a triple-zeta basis, and MP2 in a quadruple-zeta one, in the DFT code, 2 runs (11 to 15 atoms): 17 to 152 s each on 16 vCPUs (AMD EPYC).", "CCSD(T) in a triple-zeta basis, and MP2 in a quadruple-zeta one, in the DFT code (4 atoms): 9 s on 4 vCPUs (AMD EPYC).", "PBE0-D3(BJ) single points of the two unrelaxed fragments, in the DFT code (4 atoms): 12 s on 4 vCPUs (AMD EPYC)."]}